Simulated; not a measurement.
{"formula": "Y4InC2Bi", "space_group": "P-6m2", "property": "Bader charges", "method": {"name": "r²SCAN, with Bader's analysis of the density", "program": "our DFT code", "known_error": "In our tests on over 100 crystals, our DFT code's and VASP's mean charges of an element differed by 0.01 e in the median, and by about 0.3 e at most, in perchlorates, where our DFT code's match a calculation with all the electrons."}, "notes": ["A Bader charge is not an oxidation state: in a salt it's usually smaller, and in an alloy it also counts how the atoms share the space.", "Our own script averages the atoms' charges, and gives any maximum of the density on a bond between two like atoms of a non-metal or metalloid to those atoms.", "Electrons between the atoms, as in an electride, count as an atom's unless the density has a maximum there.", "The values leave out spin–orbit coupling."], "structure": {"cell": {"a": 3.657, "c": 15.813}, "sites": [["Y", "2g", 0, 0, 0.3357], ["Y", "2h", "1/3", "2/3", 0.1665], ["In", "1a", 0, 0, 0], ["C", "2i", "2/3", "1/3", 0.2551], ["Bi", "1d", "1/3", "2/3", 0.5]], "relaxed_in": "r²SCAN", "starting_structure": "a calculated one from the Open Quantum Materials Database"}, "values": {"mean_charges_e": {"Y": 1.72, "In": -1.21, "C": -2.32, "Bi": -1.02}, "mean_basin_volumes_Å3": {"Y": 16.0, "In": 39.3, "C": 20.8, "Bi": 38.1}}, "ground_state": {"method": "r²SCAN", "program": "our DFT code", "energy_above_hull_meV_per_atom": 96, "magnetic_order": "none"}, "run_times": {"this_property": ["Our DFT code, r²SCAN single point with Bader charges (8 atoms, 784 k-points): 27 s on 4 vCPUs (Intel Xeon)."]}}